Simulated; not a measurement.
{"formula": "Ir2Al9", "space_group": "P2_1/c", "property": "a calculation that gave no result", "of": {"calculation": "a search for hops in a learned potential", "settings": {"ion": "Al", "by": "vacancy"}}, "method": {"name": "a search for hops in a learned potential, for the crystal as relaxed in r²SCAN", "program": "UPET 0.3.1, and the DFT code"}, "structure": {"cell": {"a": 6.356, "b": 6.434, "c": 8.709, "beta": 95.09}, "sites": [["Ir", "4e", 0.2637, 0.1232, 0.8312], ["Al", "2a", 0, 0, 0], ["Al", "4e", 0.0984, 0.714, 0.2258], ["Al", "4e", 0.2142, 0.1045, 0.5393], ["Al", "4e", 0.3879, 0.6933, 0.4983], ["Al", "4e", 0.4023, 0.0198, 0.272]], "relaxed_in": "r²SCAN", "starting_structure": "a measured one from the Crystallography Open Database"}, "ground_state": {"method": "r²SCAN", "program": "dft", "energy_above_hull_meV_per_atom": 0, "magnetic_order": "none"}, "notes_on_the_results": {"notes": ["No barrier is given for Al by vacancies, since the search in the learned potential failed to reach the saddle of a hop that may decide the barrier, and a second search, in PET-OMat, gave no sound path either. So DFT had no sound path to calculate. The search ran in the learned potential PET-MAD, in a supercell of 88 atoms that repeats every 12.2 Å, with the crystal's lattice held. The vacancy and its saddles were then relaxed again in a cell of 264 atoms (12.9 Å), whose energies are given. The vacancy is lowest at Al1. It is 0.49 eV higher at Al4 and 0.76 eV higher at Al5. A plain vacancy at Al2 or Al3 isn't stable. Energies are counted from the vacancy's lowest form. The vacancy's lowest hops are one from Al1 to Al1, in which 2 atoms move together, by 2.87 and 2.73 Å, with its saddle at 0.67 eV; one from Al1 to Al5, of 3.33 Å, at 1.02 eV; one from Al1 to Al5, in which 2 atoms move together, by 2.93 and 2.89 Å, at 1.06 eV; one from Al1 to Al5, in which 2 atoms move together, by 2.76 and 2.73 Å, at 1.08 eV; one from Al1 to Al5, in which 2 atoms move together, by 2.87 and 2.76 Å, at 1.15 eV. Of 22 candidate hops, 9 were followed to a saddle, and 2 of those proved to be several hops in a row. As the potential relaxes them, without DFT, the hops that it followed to a saddle cross the crystal in the bc plane at 0.67 eV, which is at best an upper limit. That figure doesn't count as a value. Halfway along, and roughly relaxed by the potential in the smaller cell, 2 hops whose saddles weren't reached lie at 0.47 eV and 0.55 eV. The search broke down there, so that is no result. The search was then repeated with PET-OMat as the potential. As the potential relaxes them, without DFT, the hops that it followed to a saddle cross the crystal in the bc plane at 0.59 eV, which fails a check and may be far off. That figure doesn't count as a value. Every barrier, place, length and energy here, but the perfect crystal's, comes from structures that the learned potential relaxed and DFT didn't. Fixed settings of the search for hops, unless a run says otherwise: BFGS relaxes the defect's forms to 0.015 eV/Å or for 150 steps, whichever comes first. A band starts with 5 to 9 images between its ends, and has springs of 1 eV/Å² and the improved tangent. FIRE moves it to 0.3 eV/Å or for 25 steps, and then, with its top image climbing and looser limits for the others, to 0.04 eV/Å or for 80 steps. A band that passes a resting place is split there. A top image that hasn't settled is then moved on its own, by BFGS. A hop is given up if its ends relax to other places, if over 0.12 eV/Å is left on its top image, or if an atom jumps over 2.2 Å between images. In a larger cell BFGS relaxes each form and saddle to 0.01 eV/Å or for 110 steps, with a saddle kept from moving along its band. Any band still running 120 minutes into the search is stopped, and so is any relaxation at 180 minutes. Within one search, any second potential only recalculates the energies, with no atom moved, and its figures aren't given here.", "In hindsight, the atoms don't move in step in the hops whose moves are 2.87 and 2.73 Å; and 2.93 and 2.89 Å; and 2.76 and 2.73 Å; and 2.87 and 2.76 Å, though they're said to move together. At the top of each path, at least one of them has under a third of the fastest one's pace, for the length of its move."]}, "run_times": {"this_calculation": ["The learned potential PET-MAD, relaxations and nudged elastic bands for a vacancy's hops (87 atoms, at least 9 paths, minima and saddles relaxed again with 263 atoms): 41 min on 16 vCPUs (Intel Xeon).", "The learned potential PET-OMat, relaxations and nudged elastic bands for a vacancy's hops (87 atoms, at least 8 paths, minima and saddles relaxed again with 263 atoms): 46 min on 16 vCPUs (AMD EPYC).", "Together these used 23 vCPU-hours."]}}